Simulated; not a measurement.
{"formula": "K2Mn2US6", "space_group": "C2/m", "property": "band gap", "method": {"name": "HSE06, without phonons or spin–orbit coupling", "program": "dft", "known_error": "We have no test on such magnets, and in our tests on four magnetic dioxides of actinides HSE06 missed the measured gap by 0.3 eV on average."}, "notes": ["The least direct gap is taken within one spin.", "HSE06 can hold up moments and open a false gap in a compound that is really a metal, as many with one d electron or a mixed valence are.", "HSE06 with spin–orbit coupling isn't set up here for magnets.", "Spin–orbit coupling, which is left out, splits a partly filled f shell, and may change this gap markedly.", "Coordinates of k are in the reciprocal axes of the conventional cell.", "The remaining notes are on the crystal's structure and ground state.", "A partly filled 5f shell has several states in r²SCAN, and a calculation can end in one that is up to 0.1 eV per atom above the lowest, with another gap and another ranking of the magnetic orders.", "The ground state's moments on uranium are the spins alone, without the orbital moments that spin–orbit coupling brings. The real moments on uranium, and their order, may be quite different, or they may vanish.", "r²SCAN puts the filled 5f levels of uranium too high and the empty ones too low, which can close a gap, and then makes its magnetic order unreliable.", "r²SCAN can give a metal moments that are too large, or that the real one lacks, and can choose the wrong order."], "caution": "The crystal's structure or ground state is in some doubt; see the notes after the results.", "values": {"band_gap_eV": 0.07, "gap_type": "indirect, but nearly direct", "valence_top_at": "zone-boundary point k = (0.5, 0.5, −0.5)", "conduction_bottom_at": "zone-boundary point k = (0.5, 0.5, 0)", "least_direct_gap_eV": 0.09, "least_direct_gap_at": "zone-boundary point k = (0.5, 0.5, −0.5)", "band_gap_with_spin_orbit_eV": null}, "structure": {"cell": {"a": 6.596, "b": 10.974, "c": 7.908, "beta": 107.33}, "sites": [["K", "4g", 0, 0.1652, 0], ["Mn", "4h", 0, 0.3314, 0.5], ["U", "2c", 0, 0, 0.5], ["S", "4i", 0.2869, 0, 0.3205], ["S", "8j", 0.2219, 0.1745, 0.6917]], "relaxed_in": "r²SCAN", "starting_structure": "a calculated one from the Alexandria database"}, "ground_state": {"method": "r²SCAN", "program": "dft", "energy_above_hull_meV_per_atom": 3, "band_gap_eV": 0.0, "band_gap_with_spin_orbit_eV": 0.0, "magnetic_order": "ferromagnetic", "kind_of_order_is_decided_in_this_method": false}, "notes_on_the_results": {"notes": ["Both edges belong to the majority spin.", "The remaining notes are on the crystal's structure and ground state.", "The magnetic order is undecided, since the lowest states are too close to rank with confidence.", "The ground state's bands, in r²SCAN, touch or overlap only slightly, and that functional can close a real gap."]}, "run_times": {"this_property": ["HSE06 single point with band energies, 3 runs (11 atoms, 63 k-points, spin-polarised): from 8.3 min (bands at 7 k-points) to 18 min (bands at 9 k-points) on 16 vCPUs (Intel Xeon), summing to 39 min.", "PBEsol+U single point, 2 runs (11 atoms, 12 k-points, spin-polarised): 16 to 30 s each on 4 vCPUs (Intel Xeon).", "PBEsol+U search for the lowest filling of the orbitals (11 atoms, 12 k-points, spin-polarised, light settings): 35 s on 4 vCPUs (Intel Xeon).", "Together these used 10 vCPU-hours."]}}